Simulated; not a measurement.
{"formula": "BPO4", "space_group": "I-4", "property": "the electronic and static permittivities, Born charges and optical vibrations at Γ", "method": {"name": "the dielectric response, starting from the crystal as relaxed in BLYP", "program": "our DFT code", "run_in": "BLYP", "as_run": ["Our DFT code calculated the response to a field and the vibrations at Γ by perturbation theory in BLYP, for the relaxed crystal."], "by_quantity": ["birefringence: BLYP, of the electrons alone, at long wavelengths; in size", "refractive index: BLYP, of the electrons alone, at long wavelengths"], "in_general": "Perturbation theory gives the electronic permittivity and, except in most magnets, the Born charges. Where it can't take the ground state's functional, another stands in. Harmonic vibrations give the ions' part. Against measurements, r²SCAN's electronic permittivity was typically 5% off (HSE06's 2%), at worst 31% high or 66% low, and the top frequency 3%. Across 120 crystals, r²SCAN's static permittivity was typically 4% off below 20, and 21% above. Our DFT code gives the electrons' response and force constants. A repeat uses VASP. Our own scripts take slopes where runs give only forces or Berry phases, impose symmetry and sum rules, find the modes, and apply Gonze and Lee's formulas."}, "notes": ["Our DFT code calculated the response to a field and the vibrations at Γ by perturbation theory in BLYP, for the relaxed crystal."], "structure": {"cell": {"a": 4.491, "c": 6.741}, "sites": [["B", "2a", 0, 0, 0], ["P", "2c", 0, 0.5, 0.25], ["O", "8g", 0.1256, 0.2418, 0.1231]], "relaxed_in": "BLYP", "starting_structure": "a measured one from the Crystallography Open Database"}, "values": {"electronic_permittivity": 2.55, "static_permittivity": 5.1, "refractive_index": 1.596, "birefringence": 0.004, "lowest_optical_vibration_at_Γ_in_cm⁻¹": 212, "highest_vibration_at_Γ_without_the_longitudinal_shift_in_cm⁻¹": 1085, "highest_vibration_at_Γ_with_the_longitudinal_shift_in_cm⁻¹": 1211}, "notes_on_the_results": {"notes": ["Electronic permittivity ε∞, with the ions held: 2.54 in the plane of a and b and 2.56 along c, with a mean of 2.55. Well below the gap and above the vibrations, the mean gives a refractive index of 1.596, and the birefringence is 0.004, with the higher index for a field along c.", "Born charges in e, as means over directions: B +2.85, P +3.77, O −1.66 (principal values −2.96, −1.06 and −0.95).", "Static permittivity, with the ions free and the cell held: 4.91 in the plane of a and b and 5.34 along c, with a mean of 5.05. Of the 2.50 that the ions add to the mean, 0.55 comes from the vibration at 588 cm⁻¹ (kinetic energy 57% O, 30% P and 14% B), 0.53 from that at 861 cm⁻¹ (75% B and 17% O) and 0.43 from that at 1011 cm⁻¹ (67% O and 33% P). The lowest vibration that adds 0.1 or more is at 509 cm⁻¹ (69% O and 27% P), and adds 0.39. The polar vibrations' mean frequency, weighted by what each adds and taken over inverse squares, is 698 cm⁻¹. That leaves out those under 509 cm⁻¹, which together add only 0.08.", "Optical vibrations at Γ, without the longitudinal shift, in cm⁻¹: 212* (×2), 425, 434, 509*, 562*, 588* (×2), 852*, 861* (×2), 993*, 1011* (×2), 1085. Those marked * are infrared-active. The lowest one's kinetic energy is 99% O, and the highest one's 100% O. With the field that a long polar wave brings, the highest frequency in any direction is 1211 cm⁻¹, and that vibration's kinetic energy is 57% O, 25% P and 18% B."]}, "run_times": {"this_calculation": ["Our DFT code, BLYP DFPT Γ-point phonons, permittivity and Born charges with their ground state (6 atoms, 5×5×5 k-mesh): 20 s on 4 vCPUs (AMD EPYC)."]}}